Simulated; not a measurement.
{"formula": "TlAlBr4", "space_group": "P2/c", "property": "lattice thermal conductivity", "of": {"temperature_K": 600}, "method": {"name": "the phonons' Boltzmann equation by relaxation times, with three-phonon and isotope scattering, and wave-like tunnelling between branches, on forces from r²SCAN+rVV10", "program": "The DFT code and phono3py 4.13, with our own scripts for the force constants", "known_error": "In our tests near 300 K, some in PBEsol, crystals that were too anharmonic for this method or had imaginary modes came out at 0.3 to 4 times the measured value."}, "notes": ["The crystal is taken as perfectly ordered, and any mixing of its elements on one kind of site, as in a solid solution, would usually lower the conductivity, and greatly if their masses differ widely.", "An element's sites are numbered in the order in which the structure lists them.", "Wavevectors q are in the reciprocal axes of the conventional cell.", "The vibrations are calculated without spin–orbit coupling, which can shift them with such heavy atoms.", "The remaining notes are on the crystal's structure and ground state.", "Without spin–orbit coupling, the gap in r²SCAN+rVV10 of a halide of Tl or Pb is typically about 10% too narrow.", "With spin–orbit coupling a gap in r²SCAN+rVV10 is usually too narrow, so it needn't be nearer the real one than the gap without."], "caution": "Some of these results are doubtful; see the notes after them.", "structure": {"cell": {"a": 8.583, "b": 7.377, "c": 13.104, "beta": 106.31}, "sites": [["Tl", "2e", 0, 0.1061, 0.25], ["Tl", "2f", 0.5, 0.6372, 0.25], ["Al", "4g", 0.2885, 0.2162, 0.0468], ["Br", "4g", 0.1545, 0.4264, 0.123], ["Br", "4g", 0.2019, 0.2554, 0.864], ["Br", "4g", 0.2168, 0.0704, 0.5892], ["Br", "4g", 0.436, 0.2654, 0.3933]], "relaxed_in": "r²SCAN+rVV10", "starting_structure": "a calculated one from the Materials Project"}, "values": {"conductivity_W_per_m_K": null}, "ground_state": {"method": "r²SCAN+rVV10", "program": "dft", "energy_above_hull_meV_per_atom": 0, "magnetic_order": "none"}, "notes_on_the_results": {"notes": ["The conductivity isn't settled, since the fitted force constants give imaginary phonons, among them one of 5i cm⁻¹ at q = (0, 1/6, 0) (in the Brillouin zone of P2/c), with 63% of its kinetic energy on Tl (42% on Tl1 and 21% on Tl2) and 35% on Br (11% on Br3), which may be the fit's error or a real instability.", "With the imaginary modes simply left out, phono3py gives 0.17 W/(m K) at 600 K, as a mean over directions, with principal values from 0.16 to 0.18. That is by relaxation times and tunnelling, and without four-phonon scattering. It may be far off, and counts as no value. In our test in DFT, five real crystals with modes of up to 110i cm⁻¹ came out at 0.3 to 1.9 times their measured conductivities.", "Its harmonic spectrum, by frozen waves, leaves it unsettled whether any mode is imaginary. The lowest came out at 5i cm⁻¹ at q = (0, 1/5, 0)."]}, "run_times": {"this_property": ["Drawing of randomly displaced supercells: 1 s on 4 vCPUs (AMD EPYC).", "r²SCAN+rVV10 single point, 74 runs: from 9 s (72 atoms, 2 k-points) to 25 s (120 atoms, 2 k-points) on 16 vCPUs (AMD EPYC), summing to 20 min.", "r²SCAN DFPT permittivity and Born charges with their ground state (24 atoms, 12 k-points, further k-points of its own for the field's response): 25 s on 16 vCPUs (AMD EPYC).", "phono3py, harmonic phonons, after a fit of force constants to given forces (24 atoms, 245 q-points): 3.0 min on 16 vCPUs (AMD EPYC).", "phono3py, phonon Boltzmann transport by relaxation times with three-phonon scattering, after a fit of force constants to given forces (24 atoms, 245 q-points): 5.0 min on 16 vCPUs (AMD EPYC).", "Together these used 7.7 vCPU-hours."]}}